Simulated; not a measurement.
{"title": "Selective deposition: HfCl₄ [hafnium tetrachloride] on a layer of the inhibitor nPrCOOH [butanoic acid] on bare W(110)", "layer": {"each_molecule_binds_by": "nPrCOOH → C₄H₇O* + O* + ½ H₂", "molecules_in_the_full_cell": 6, "molecules_per_nm2": 4.0, "note": "The layer is taken as given here, whether or not it would form and last at a process's temperature."}, "notation": "A star marks what is bound to the surface, and an inhibitor's group is written as its formula in square brackets.", "series": [{"series": "Selective deposition: HfCl₄ [hafnium tetrachloride] on a layer of nPrCOOH [butanoic acid] on each surface", "what_changes": "the surface"}, {"series": "Selective deposition: each precursor on a layer of nPrCOOH [butanoic acid] on bare W(110)", "what_changes": "the precursor"}, {"series": "Selective deposition: HfCl₄ [hafnium tetrachloride] on a layer of each inhibitor on bare W(110)", "what_changes": "the inhibitor"}], "method": {"slab": "The slab was cut from the bulk crystal, with 4 atomic layers. The lowest 2 are held at the bulk's places. Its pattern was then repeated in a wider cell. Learned potentials proposed the layer's packing. For this record DFT relaxed all but the 42 held atoms of the slab's 162 (W₈₄C₂₄H₄₂O₁₂), in a periodic cell of 12.94 by 12.94 Å at 118° (1.48 nm²) that is 27.5 Å high. Those atoms and that height are the full layer's.", "dft": "Plane-wave PAW DFT, with a cutoff of 540 eV (around which the plane waves fade out), a 2×2 mesh of k-points shifted from Γ by 0.5 and 0.5 of a step, Gaussian smearing of 0.2 eV and a dipole correction. Each gas is one molecule in a box, at the same cutoff. Structures were converged on r²SCAN+rVV10's own forces, to 0.05 eV/Å, or at worst 0.1, unless a doubt says otherwise, by our optimiser, in which a learned potential only chooses the next point. Each energy is then a single point with a search for lower electronic states, magnetic ones included. The values in optB88-vdW and rev-vdW-DF2 are such single points on r²SCAN+rVV10's structures, and not those methods' own minima or saddles.", "search": "The structures were proposed by the potential PET-MAD (PET-MAD-S 1.6, learned from r²SCAN without spin), with D3(BJ) added. For binding, the whole precursor was dropped on the layer from up to 32 starts, and the lowest were briefly annealed with the layer. A reaction's own start counts as bound too, unless the potential's way in to it has a hump that would hinder it. A lower start behind such a hump is noted, or listed as a reaction if it binds by over 1.8 eV. Each search's energies count from the lowest, in DFT, of a few forms of the layer alone, among them any lower one that it had itself made. These reactions were searched, unless a note says otherwise: the sort that is fastest on the clean face and up to two others, at the roomiest places that the layer leaves, and the likeliest of a few sorts of attack on the inhibitor. For each, the precursor was lowered into the layer from up to 32 starts, held with its bonds half made, and annealed. The lowest structures were climbed to saddles, or scanned along those bonds. Where the top was low, the precursor was also drawn back out by stages, to look for a higher point on its way in. DFT then converged the best path's top and its products, but didn't follow the path between them. A saddle has a negative curvature in DFT along the reacting bonds, and may have soft unstable motions besides. Where none was reached, the top is a structure that springs held, without the springs' energy, which can lie above or below the true saddle. Where the way in has a top too, the values are for the one whose free energy at 500 K is estimated to be higher, and each rate takes whichever is higher by its own method and temperature. A second learned potential also annealed some of the best structures, and its structure is used where DFT found that clearly lower. A lower pose or path, or another reaction altogether, may exist.", "states": "All of these are r²SCAN+rVV10's, unless a key names another method. An atom's number is its place in the cell, and a bonded neighbour is any atom within about 1.3 times the sum of the covalent radii, which at a saddle can be a mere contact. Energies count from the surface before the step, with any arriving gas far away. The dipole is the whole cell's, and is positive where its positive end is on top. The room above a site is the mean distance to the inhibitors' nearest heavy atom from points 1.5, 3 and 4.5 Å above it, each counted up to 6 Å. Positions are those of the precursor and the atoms that hold it, with the vacuum along +z.", "rates": "Rates are by transition-state theory, from each named method's energies on r²SCAN+rVV10's structures, with a value for each temperature. The spread is the range of the methods' logarithms. rev-vdW-DF2 and optB88-vdW are close kin, so their agreement shows little. Gases are ideal, with their translation, rigid rotation, symmetry number and spin. Vibrations from the clean face are r²SCAN+rVV10's harmonic ones for the same sort of state without the inhibitor, so they leave out any entropy that crowding takes. Estimated vibrations come from a rule of ours, which turns a gas's rigid motions into soft vibrations and is fitted to calculated ones, so their prefactors are only typical ones. On 919 calculated states, most of them outside that fit, it misses the free energy's thermal part by 12% on average (about 13-fold in a rate at 280 °C), and by far more with bulky ligands, so it's shifted to match a like calculated state where there is one. Every site is taken to cover 0.2 nm², to match the calculated one, to ignore its neighbours and to trap each molecule that strikes it while it's empty. Desorption follows from that by detailed balance. “At once” marks a constant over kT/h, about 10¹³ s⁻¹, where this theory fails and no spread is given. A reaction's rate is how fast an unreacted site is converted for good, if that were its only reaction. A product can fall back until its by-product leaves, or until a further step uses it up, which is assumed to take a second. Only the time that a site spends unreacted is counted, so a rate can exceed that step's. The rate includes the wait for a molecule, so it can't exceed the collisions, and methods that all reach that limit may still differ on the barrier. Tunnelling, other conformers and a weakly bound molecule's free gliding are left out, so the spread isn't the whole error. These are single steps on an ideal face, and not rates of growth. An unbonded top on the way in has a loose molecule's estimate, plus 0.14 eV at 500 K, which is the mean excess of six such tops' own vibrations on oxides."}, "known_errors": ["This method's transition states missed our check against measurements: r²SCAN+rVV10 put 18 of 19, mostly of small molecules on silicon and metals, lower against the gas than experiments do, and was off by 0.38 eV on average (76% of their mean size, or 3.7 decades in a rate at 250 °C), and rev-vdW-DF2 by 0.30 eV (59%). A second check judged r²SCAN+rVV10's mean errors by pass marks that we fixed beforehand. Its measurements are mostly of small molecules, and its desorptions mostly of weakly bound ones, near 200 K. The 55 free-energy barriers to desorption from metals were 22% off, mostly too high, which passes, but is no better than guessing one value for all (rev-vdW-DF2 was 30% off, mostly too low, and misses). Without Au and Ag r²SCAN+rVV10's error is 32%, which would miss. The 31 on bare oxides and graphite were 18% off, which passes (rev-vdW-DF2 was 29% off, and misses). The 20 prefactors of desorption were 1.5 decades off, mostly too high, which only just passes, but is no better than guessing one value for all. The 16 free-energy barriers to a first reaction on metals were 26% off, mostly too low, which misses (rev-vdW-DF2 was 26% off, mostly too low, and misses). The 14 free-energy barriers to a layer's decomposition on metals were 51% off, mostly too high, which misses, and is no better than guessing one value for all (rev-vdW-DF2 was 50% off, and misses). The worst was four times too high, in a perfect layer that left its fragments no free site, and 3 more layers gave no value. The 10 chances that a precursor reacts at a collision were 4.2 decades off, too high in 8, which misses, and is no better than guessing one value for all (rev-vdW-DF2 was 4.0 decades off, too high in 8, and misses). About half of those references are our estimates from the dose that saturates a face, whereas the calculation is for its best site. The 12 chances that H₂ or CH₄ reacts at a collision with a metal were 1.6 decades off, too high in 12, which passes (rev-vdW-DF2 was 1.0 decades off, too high in 10, and passes). The 43 full layers' densities were 27% off, which misses. On metals the outcome was right for 42 of 43 molecules that react on heating, and 18 of 27 that leave whole, which misses. Another 5 of its slowest cases hadn't ended. No rate was checked for a precursor of Mo, Ru or Hf, on a native oxide, or for any precursor on a layer.", "The layer is one packing in a small periodic cell, on an ideal slab, and a missing molecule repeats in every cell. A real layer has a range of gaps, and boundaries and dirt, and can spread aside to make room. A co-reactant can also change it, as by hydrolysing a silane's remaining ligands. So these numbers don't say whether a real film grows. No barrier in a layer has been checked against a measurement.", "Forty cases on layers were searched again, from another seed and with twice the effort. In r²SCAN+rVV10, 76 bound states moved by 0.06 eV on average (5% of the binding), and three were lower by 0.2 to 0.9 eV. 126 reactions' tops moved by 0.15 eV (13% of their mean distance from the gas's level): 12 were lower by 0.2 to 1.3 eV, and 14 higher by 0.2 to 1.0. So the fastest rate at 250 °C moved over a hundredfold on 17 of 75 faces. Both searches share their potentials and their rules for sites, and can miss the same path.", "Outside the rates, energies are electronic ones, extrapolated to no smearing, with no zero-point, thermal or entropy terms and no spin–orbit coupling. They hold for this slab and coverage, and the slab's size wasn't varied for this case.", "These are calculated steps on ideal slabs, and no forecast of whether or where a film grows, even where the methods agree. A rule that we built on such steps called 22 of 50 published cases of selective deposition rightly (44%), where always saying “no selectivity” gets 25."], "on_the_full_layer": {"the_layer_alone": {"room_above_the_roomiest_site_Å": 2.6, "work_function_eV": 3.93, "dipole_e_Å": 0.92}, "binding": {"value": {"quantity": "adsorption energy of the whole precursor, which is negative where it binds", "eV": {"r²SCAN+rVV10": -1.37, "optB88-vdW": -1.14, "rev-vdW-DF2": -0.91}, "agreement": "The slab's 3 methods with dispersion agree on the sign, and span 0.46 eV, or 34% of r²SCAN+rVV10's value."}, "held_by": "bonding of its Hf to an inhibitor's O, bonding of its Cl to the face's W and bonding of its Hf to the face's W", "shortest_distances_Å": {"its Cl to the face's W": 2.62, "its Hf to an inhibitor's O": 2.15}, "height_of_its_Hf_above_the_undisturbed_layer's_highest_heavy_atom_Å": -2.3, "bader_charge_of_the_bound_molecule_e": -0.01}, "reactions": [{"sort": "scission of its Hf–Cl bond", "equation": "HfCl₄ → HfCl₃* + Cl*"}, {"sort": "an attack at the O that anchors the inhibitor, with a ligand going to the face's W", "equation": "[C₄H₇O]* + HfCl₄ → Cl* + [C₄H₇O]HfCl₃*", "outcome": "DFT converged a saddle, which in the learned potential leads from the whole precursor to the products. On the way in between the inhibitors, the potential found no hump that lay above both its own top of the reaction and a level 1.1 eV under the gas.", "values": [{"quantity": "energy of the saddle, from the layer and the gas apart", "eV": {"r²SCAN+rVV10": -0.72, "optB88-vdW": -0.55, "rev-vdW-DF2": -0.34}, "agreement": "The slab's 3 methods with dispersion agree on the sign, and span 0.38 eV, or 53% of r²SCAN+rVV10's value."}, {"quantity": "barrier, from the bound precursor to the saddle", "eV": {"r²SCAN+rVV10": 0.65, "optB88-vdW": 0.59, "rev-vdW-DF2": 0.56}, "agreement": "The slab's 3 methods with dispersion span 0.09 eV, or 14% of r²SCAN+rVV10's value."}, {"quantity": "reaction energy with all the products on the surface, from the layer and the gas apart", "eV": {"r²SCAN+rVV10": -0.81, "optB88-vdW": -0.65, "rev-vdW-DF2": -0.44}, "agreement": "The slab's 3 methods with dispersion agree on the sign, and span 0.37 eV, or 46% of r²SCAN+rVV10's value."}], "states": [{"state": "the reaction's top", "energy_eV": -0.72, "lengths_Å": {"Hf163–O102": 2.55, "Hf163–Cl164": 3.47, "Cl164–W68": 2.5}, "height_of_its_Hf_above_the_undisturbed_layer's_highest_heavy_atom_Å": -2.2, "bonded_neighbours_Å": {"W68": "O110 2.06, O162 2.14, Cl164 2.50, 10 W at 2.68 to 3.24", "O102": "C101 1.44, W83 2.15, W67 2.19, Hf163 2.55", "Hf163": "O110 2.09, O102 2.55, Cl166 2.33, Cl165 2.34, Cl167 2.34, W67 3.19", "Cl164": "W68 2.50, W69 2.53"}, "bader_charges_e": {"W68": 0.78, "O102": -1.16, "Hf163": 2.42, "Cl164": -0.56}, "work_function_eV": 4.49, "dipole_e_Å": 0.46}, {"state": "the products on the surface", "energy_eV": -0.81, "lengths_Å": {"Hf163–O102": 2.26, "Hf163–Cl164": 3.8, "Cl164–W68": 2.48}, "height_of_its_Hf_above_the_undisturbed_layer's_highest_heavy_atom_Å": -2.1, "bonded_neighbours_Å": {"W68": "O110 2.07, O162 2.12, Cl164 2.48, 10 W at 2.72 to 3.24", "O102": "C101 1.46, W83 2.18, W67 2.24, Hf163 2.26", "Hf163": "O110 2.09, O102 2.26, Cl166 2.31, Cl165 2.33, Cl167 2.36, W67 3.31", "Cl164": "W68 2.48, W69 2.49"}, "bader_charges_e": {"W68": 0.8, "O102": -1.19, "Hf163": 2.47, "Cl164": -0.55}, "work_function_eV": 4.5, "dipole_e_Å": 0.45}]}], "rates": {"celsius": [150, 250, 350], "gas_pressure_Pa": 10, "log10_collisions_with_a_site_per_second": [4.2, 4.1, 4.1], "the_whole_molecule": {"vibrations": "estimated", "entropy_of_adsorption_J_per_mol_K_at_250_C_and_1_bar": -200, "desorption": {"log10_prefactor_per_second_at_250_C": 18.3, "arrhenius_activation_energy_eV_at_250_C": {"r²SCAN+rVV10": 1.31, "rev-vdW-DF2": 0.85, "optB88-vdW": 1.08}, "log10_rate_constant_per_second": {"r²SCAN+rVV10": [2.8, 5.7, 7.7], "rev-vdW-DF2": [8.2, 10.1, 11.4], "optB88-vdW": [5.4, 7.9, 9.6], "spread": [5.4, 4.4, 3.7]}}, "log10_share_of_sites_taken_if_it_did_not_react": {"r²SCAN+rVV10": [0.0, -1.6, -3.7], "rev-vdW-DF2": [-4.0, -6.0, -7.4], "optB88-vdW": [-1.3, -3.8, -5.5], "spread": [4.0, 4.4, 3.7]}}, "reactions": [{"equation": "HfCl₄ → HfCl₃* + Cl*"}, {"equation": "[C₄H₇O]* + HfCl₄ → Cl* + [C₄H₇O]HfCl₃*, where the inhibitor's group is in square brackets", "note": "By r²SCAN+rVV10 at 150 °C its product mostly falls back, so its rate rests on the assumed further step, and would be higher if that is quicker.", "vibrations": "estimated", "over_its_transition_state_from_the_bound_molecule": {"log10_prefactor_per_second_at_250_C": 13.1, "log10_rate_constant_per_second": {"r²SCAN+rVV10": [4.8, 6.4, 7.5], "rev-vdW-DF2": [5.9, 7.2, 8.2], "optB88-vdW": [5.6, 7.0, 8.0], "spread": [1.1, 0.8, 0.7]}}, "log10_rate_per_site_per_second_if_it_were_the_only_reaction": {"r²SCAN+rVV10": [-6.7, -6.9, -8.0], "rev-vdW-DF2": [-9.7, -10.5, -11.0], "optB88-vdW": [-7.2, -8.5, -9.3], "spread": [3.0, 3.6, 3.0]}}]}}, "on_the_layer_with_one_molecule_missing": {"the_layer_alone": {"room_above_the_roomiest_site_Å": 2.7, "work_function_eV": 4.03, "dipole_e_Å": 0.84}, "binding": {"value": {"quantity": "adsorption energy of the whole precursor, which is negative where it binds", "eV": {"r²SCAN+rVV10": -2.08, "optB88-vdW": -1.97, "rev-vdW-DF2": -1.71}, "agreement": "The slab's 3 methods with dispersion agree on the sign, and span 0.37 eV, or 18% of r²SCAN+rVV10's value."}, "held_by": "bonding of its Hf to an inhibitor's O, bonding of its Cl to the face's W and bonding of its Hf to the face's W", "shortest_distances_Å": {"its Cl to the face's W": 2.56, "its Hf to an inhibitor's O": 2.13}, "height_of_its_Hf_above_the_undisturbed_layer's_highest_heavy_atom_Å": -2.2, "bader_charge_of_the_bound_molecule_e": -0.01}, "reactions": [{"sort": "scission of its Hf–Cl bond", "equation": "HfCl₄ → HfCl₃* + Cl*"}], "not_searched": ["No further reaction was searched, since in the learned potential the precursor reacts freely with the face itself."], "rates": {"celsius": [150, 250, 350], "gas_pressure_Pa": 10, "log10_collisions_with_a_site_per_second": [4.2, 4.1, 4.1], "the_whole_molecule": {"vibrations": "estimated", "entropy_of_adsorption_J_per_mol_K_at_250_C_and_1_bar": -200, "desorption": {"log10_prefactor_per_second_at_250_C": 18.3, "arrhenius_activation_energy_eV_at_250_C": {"r²SCAN+rVV10": 2.02, "rev-vdW-DF2": 1.65, "optB88-vdW": 1.91}, "log10_rate_constant_per_second": {"r²SCAN+rVV10": [-5.7, -1.1, 2.0], "rev-vdW-DF2": [-1.4, 2.4, 4.9], "optB88-vdW": [-4.4, -0.1, 2.9], "spread": [4.3, 3.5, 2.9]}}, "log10_share_of_sites_taken_if_it_did_not_react": {"r²SCAN+rVV10": [0.0, 0.0, 0.0], "rev-vdW-DF2": [0.0, 0.0, -0.9], "optB88-vdW": [0.0, 0.0, 0.0], "spread": [0.0, 0.0, 0.9]}}, "reactions": [{"equation": "HfCl₄ → HfCl₃* + Cl*"}]}}, "run_times": ["annealing of the layer with the learned potential PET-MAD and D3(BJ), 2 runs (149 to 162 atoms): 336 to 556 s each on 16 vCPUs (Intel Xeon).", "search for the precursor's poses on the layer with the learned potential PET-MAD and D3(BJ), 2 runs (154 to 167 atoms): 783 to 986 s each on 16 vCPUs (AMD EPYC).", "search for the precursor's reaction in the layer with the learned potential PET-MAD and D3(BJ), 3 runs (154 to 167 atoms): 1,371 to 3,831 s each on 16 vCPUs (AMD EPYC, Intel Xeon).", "r²SCAN+rVV10 relaxation of a molecule in the DFT code, with the learned potential PET-MAD choosing the steps (5 atoms): 19 s on 8 vCPUs (AMD EPYC).", "r²SCAN+rVV10 single point of a molecule in the DFT code, with a search for lower electronic states (5 atoms): 35 s on 8 vCPUs (AMD EPYC).", "r²SCAN+rVV10 relaxation, with the learned potential PET-MAD choosing the steps, 15 runs (149 to 167 atoms): 154 to 1,368 s each on 16 vCPUs (AMD EPYC, Intel Xeon).", "anneals by molecular dynamics, and relaxations with a learned potential, and not DFT, 8 runs (154 to 167 atoms): 129 to 222 s each on one shared H100.", "r²SCAN+rVV10 single point, with a search for lower electronic states, 13 runs (149 to 167 atoms): 1,002 to 5,368 s each on 16 vCPUs (AMD EPYC, Intel Xeon).", "r²SCAN+rVV10 search for a saddle in the DFT code, with the learned potential PET-MAD choosing the steps, 5 runs (154 to 167 atoms): 509 to 3,466 s each on 16 vCPUs (AMD EPYC, Intel Xeon).", "r²SCAN+rVV10 held relaxation, with the learned potential PET-MAD choosing the steps (167 atoms): 392 s on 16 vCPUs (AMD EPYC).", "rev-vdW-DF2 single point, with a search for lower electronic states, 13 runs (149 to 167 atoms): 420 to 3,167 s each on 16 vCPUs (AMD EPYC, Intel Xeon).", "optB88-vdW single point, with a search for lower electronic states, 13 runs (149 to 167 atoms): 421 to 2,546 s each on 16 vCPUs (AMD EPYC, Intel Xeon).", "rev-vdW-DF2 single point of a molecule in the DFT code, with a search for lower electronic states (5 atoms): 25 s on 8 vCPUs (AMD EPYC).", "optB88-vdW single point of a molecule in the DFT code, with a search for lower electronic states (5 atoms): 25 s on 8 vCPUs (AMD EPYC)."]}